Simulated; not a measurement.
{"step": "Ir(cod)(Cp)* → Ir(cyclo[CCH2CH2CHCHCH2CH2CH])(Cp)* + H*", "abbreviations": {"cod": "1,5-cyclooctadiene, C8H12", "Cp": "cyclopentadienyl, C5H5"}, "face": "Ir(111)", "about": "Part of a network of reactions for the thermal atomic layer deposition of Ir on itself. The slab was cut from the crystal at rev-vdW-DF2's lattice (a = 3.859 Å), and is 11.1 Å thick, with its lowest 67% of atoms held. In rev-vdW-DF2's tests of this slab with Cl, CO and an adatom, a finer k-mesh than the energies' moved an energy of adsorption by up to 0.02 eV (1.0%), a wider cell (where the site was the same) by 0.05 eV (2.3%), and more held layers by 0.06 eV (2.9%), where the percentages are of those energies' mean size.", "method": "Plane-wave PAW DFT in our DFT code. rev-vdW-DF2 made the structures and vibrations, from starts that learned potentials proposed, and r²SCAN+rVV10, optB88-vdW and RPBE are single points on those structures. optB88-vdW is close kin to rev-vdW-DF2, so their agreement shows little, and RPBE has no dispersion, so it binds large fragments too weakly. A star marks what is adsorbed. Each fragment is alone in its cell on a clean face, where a film that grows is crowded and rough. Energies are electronic, with no zero-point energy unless they say so. The slab is Ir150, with its lowest 100 atoms held, in a cell of 1.61 nm² by 30 Å, with a dipole correction. Its k-mesh is 2×2 shifted for structures and 3×3 shifted for energies, which are extrapolated from a Gaussian smearing of 0.2 eV. Each energy had a search for lower electronic states. rev-vdW-DF2's also tested for a magnet, and the other methods have spin only where it found one. Wavenumbers are with the slab held still, so by the reduced mass the stretch of a bond to one of its atoms is too low, by up to about half where that atom is much the lighter. Reactants and products are each at their lowest found, and apart, from runs that aren't among those timed here. For a metal complex that any cycle doses, a whole silane, H2, O2, O3 and N2O, that is only among the forms in which it lands from the gas. Free molecules and solids were relaxed in rev-vdW-DF2 too, in cells and meshes of their own, and each method has one cutoff for them and the slab. Atoms count as bonded within 1.22 times the sum of their covalent radii plus 0.1 Å, and hollows of different stacking aren't told apart.", "search": "The learned potential PET-MAD began 18 scans and 40 guesses with the bonds half made, and refined the lowest, which it also tried at 24 other places. Another learned potential climbed from 32 copies of the lowest tops. DFT tried 2 of the lowest paths, and a lower one may exist. Moves between sites and conformers are taken to be faster than the step. One calculator jumped between all these structures, which is the likely cause of any warning on its trajectory's energy.", "known_errors": ["Against 15 barriers of small molecules on Ru, Rh, Ir and NiAl, derived from measurements (three are those of functionals that match molecular beams, one of them RPBE), the mean absolute error was 0.41 eV (46% of the mean size) in rev-vdW-DF2, 0.50 (55%) in r²SCAN+rVV10, 0.35 (39%) in optB88-vdW and 0.16 (18%) in RPBE. On average rev-vdW-DF2 put the 7 from the gas 0.56 eV (77%) too low, the 5 splittings on the surface 0.29 eV (31%) too low and the 3 recombinations 0.28 eV (22%) too high. In rev-vdW-DF2, 29 differences between them of over 0.2 eV (0.87 on average) were 58% off, and 86% had the right sign. So rev-vdW-DF2 missed our pass mark (0.2 eV and 25%, with differences under 50% off and 85% right in sign). RPBE met it. Trends between faces are barely tested. No measured case had a halogen, a precursor or a large ligand, or was on Mo or a silicide.", "In all 26 whole reactions that were checked against tabulated enthalpies (of metal halides, carbonyls and RuO₄), all four methods put the way from the gaseous precursor to the film too far uphill, by a mean 1.6 to 1.9 eV a molecule (47% to 57% of the mean size). Their spread doesn't show this error, and how it's shared among the steps is unknown.", "A random 162 steps were searched again on PET-MAD alone, about three times as hard and from another seed. In rev-vdW-DF2 its top was over 0.1 eV lower (about 14% of a typical barrier) in 24, and that much higher in 11. Only 10 of the lower ones were converged saddles that lead to the products, and those were at most 0.5 eV lower.", "As a test of the program alone, VASP made r²SCAN+rVV10 single points on the same structures for 1099 steps of smaller fragments without spin. Its barriers differed from our DFT code's by a mean 0.004 eV (0.6% of their mean size), and by at most 0.03."], "outcome": "The top is a saddle that was converged on DFT's forces, with a negative curvature along its mode. DFT relaxations from its two sides gave the structures before and after it. Those could stop at 0.05 eV/Å, so either may be a shelf and no true minimum.", "top_above_the_reactants_eV": {"r²SCAN+rVV10": 0.2, "optB88-vdW": 0.62, "RPBE": 1.46}, "top_above_the_free_molecule_eV": {"r²SCAN+rVV10": -1.36, "optB88-vdW": -0.67, "RPBE": 1.96, "signs": "differ, but only by RPBE's"}, "reaction_energy_eV": {"rev-vdW-DF2": -2.67, "r²SCAN+rVV10": -3.0, "optB88-vdW": -2.5, "RPBE": -1.42, "range": "1.58 eV, 66% of their mean size (0.50 eV without RPBE)", "signs": "agree"}, "rates": {"about": "By transition-state theory, at kT/h over the highest in free energy of the top and the two sides, with no tunnelling, diffusion or count of equivalent paths. Where two fragments meet, a constant is per site, and is to be multiplied by both coverages. The adsorbate's atoms vibrate harmonically on a rigid slab, with imaginary modes and those under 50 cm⁻¹ raised to that, which understates the entropy of what is loosely bound.", "°C": [200, 300, 400], "forward": {"rev-vdW-DF2_zero_point_change_to_the_top_eV": -0.18, "rev-vdW-DF2_prefactor_over_the_top_at_300_°C_per_s": "5.5e+11", "log10_rate_constant_per_s": {"rev-vdW-DF2": [9.7, 10.1, 10.4], "r²SCAN+rVV10": [11.5, 11.6, 11.6], "optB88-vdW": [7.0, 7.9, 8.5], "RPBE": [-2.0, 0.5, 2.2], "range": [13.5, 11.1, 9.4], "range_without_RPBE": [4.5, 3.7, 3.1]}}, "backward": {"rev-vdW-DF2_zero_point_change_to_the_top_eV": -0.11, "rev-vdW-DF2_prefactor_over_the_top_at_300_°C_per_s": "1.6e+13", "log10_rate_constant_per_s": {"rev-vdW-DF2": [-18.0, -12.5, -8.7], "r²SCAN+rVV10": [-19.8, -14.0, -9.9], "optB88-vdW": [-18.8, -13.2, -9.3], "RPBE": [-16.4, -11.2, -7.5], "range": [3.4, 2.8, 2.4], "range_without_RPBE": [1.8, 1.5, 1.2]}}, "from_the_gas": {"about": "Of an ideal gas that is trapped at every collision, and then either leaves or takes this step, on 15 sites a nm².", "collisions_per_site_and_s_at_10_Pa": [4200.0, 3800.0, 3500.0], "log10_chance_per_collision": {"rev-vdW-DF2": [0.0, 0.0, 0.0], "r²SCAN+rVV10": [0.0, 0.0, 0.0], "optB88-vdW": [0.0, 0.0, -0.2], "RPBE": [-25.2, -21.8, -19.5], "range": [25.2, 21.8, 19.5], "range_without_RPBE": [0.0, 0.0, 0.2]}}}, "in_rev-vdW-DF2": {"apart": {"Ir(cod)(Cp)*": "C to 1 Ir", "Ir(cyclo[CCH2CH2CHCHCH2CH2CH])(Cp)*": "Ir to 4 Ir; C to 1 Ir (×5)", "H*": "H to 1 Ir"}, "along_the_path": {"before": {"eV_against_the_top_on_the_structures_mesh": -0.01, "parting_C12–H13_Å": 1.25, "bonded": "Ir to 1 Ir; C to 1 Ir (×4); H to 1 Ir"}, "top": {"eV_against_the_top_on_the_structures_mesh": 0.0, "parting_C12–H13_Å": 1.35, "bonded": "Ir to 1 Ir; C to 1 Ir (×4); H to 1 Ir"}, "after": {"eV_against_the_top_on_the_structures_mesh": -1.04, "parting_C12–H13_Å": 2.62, "bonded": "Ir to 2 Ir; C to 1 Ir (×4); H to 2 Ir"}}, "at_the_top": {"bonds_to_the_slab_Å": {"Ir1–Ir(s)": [2.91], "C12–Ir(s)": [2.14], "H13–Ir(s)": [1.77], "C14–Ir(s)": [2.11], "C28–Ir(s)": [2.19], "C30–Ir(s)": [2.09]}, "own_bonds_Å": {"Ir1–C2": 2.17, "Ir1–C4": 2.21, "C2–C4": 1.43, "C4–C6": 1.52, "C6–C9": 1.54, "Ir1–C12": 2.21, "C9–C12": 1.52, "Ir1–H13": 1.95, "C12–H13": 1.35, "Ir1–C14": 2.3, "C12–C14": 1.47, "Ir1–H15": 1.84, "C14–H15": 1.23, "C14–C16": 1.53, "C2–C19": 1.51, "C16–C19": 1.53, "Ir1–C22": 2.34, "Ir1–C24": 2.1, "C22–C24": 1.43, "Ir1–C26": 2.2, "C24–C26": 1.45, "C26–C28": 1.49, "C22–C30": 1.49, "C28–C30": 1.52}, "bader_charge_e": 0.15, "bader_charges_e": {"Ir1": 0.45, "C2": -0.07, "C4": -0.08, "C6": 0.05, "C9": 0.06, "C12": -0.24, "C14": -0.18, "C16": 0.05, "C19": 0.05, "C22": -0.07, "C24": -0.1, "C26": -0.09, "C28": -0.1, "C30": -0.08}, "work_function_eV": {"clean": 5.75, "with_it": 4.07}, "d_band_centre_of_the_bonded_atoms_when_clean_eV": -2.13, "largest_move_of_a_slab_atom_Å": 0.2, "wavenumbers_cm-1": "222i 37 56 75 108 123 147 173 183 190 211 239 277 289 289 321 328 363 381 444 468 472 508 584 599 620 645 684 716 748 755 778 796 820 834 838 855 866 872 888 895 910 940 955 964 986 989 993 998 1025 1032 1046 1049 1081 1126 1163 1174 1180 1189 1200 1205 1222 1255 1265 1274 1293 1302 1322 1325 1340 1346 1356 1414 1416 1433 1438 1458 1756 2824 2864 2903 2913 2944 2957 2959 2963 2988 2996 3019 3035 3075 3092 3105", "structure_Å": "Ir1 0.00 0.00 2.85; C2 -0.10 1.20 4.66; H3 -0.93 0.85 5.29; C4 1.12 0.46 4.71; H5 1.11 -0.44 5.33; C6 2.49 1.08 4.52; H7 2.48 2.10 4.95; H8 3.22 0.51 5.12; C9 2.96 1.11 3.06; H10 3.62 0.26 2.85; H11 3.57 2.01 2.84; C12 1.80 1.04 2.09; H13 1.64 -0.28 1.82; C14 0.72 2.05 2.08; H15 -0.42 1.58 2.01; C16 0.69 3.13 3.16; H17 0.25 4.04 2.73; H18 1.72 3.39 3.45; C19 -0.18 2.68 4.35; H20 -1.23 2.92 4.12; H21 0.08 3.25 5.26; C22 -1.92 -1.33 3.07; H23 -2.86 -0.82 3.28; C24 -0.88 -1.50 4.03; H25 -0.92 -1.26 5.09; C26 0.21 -2.14 3.33; H27 1.15 -2.43 3.80; C28 -0.34 -2.86 2.15; H29 -0.18 -3.95 2.23; C30 -1.81 -2.45 2.09; H31 -2.48 -3.27 2.41; Ir(s) -0.88 0.09 0.08; Ir(s) 1.93 0.17 0.14; Ir(s) 0.50 2.51 0.04; Ir(s) 0.47 -2.33 0.18; Ir(s) -2.25 -2.24 0.06"}}, "notes": ["Ir(cod)(Cp)* is taken as it lands from the gas, with no full bond from its Ir to the slab. A form with one may be much lower, and may be the one in which it lands on another face.", "Whatever has over nine atoms other than H is in a wider cell than the rest. Each energy is taken against its own cell's clean slab.", "In RPBE the reactant lies above the free molecule at this structure, so that method's rates here mean little."], "doubts": ["Some of these results are doubtful; see the notes after them."], "notes_on_the_results": {"doubts": ["Ir(cyclo[CCH2CH2CHCHCH2CH2CH])(Cp)* has a ring that lies on the slab, and holds its Ir by only one carbon, so it's well on the way to splitting."]}, "run_times": ["a search for a fragment's poses with the learned potential PET-MAD (181 atoms): 1,373 s on 16 vCPUs (AMD EPYC).", "a search for a step's saddles with the learned potential PET-MAD (181 atoms): 2,002 s on 16 vCPUs (AMD EPYC).", "rev-vdW-DF2 search for a saddle and its ends in our DFT code, with the learned potential PET-MAD choosing the steps (181 atoms): 3,313 s on 16 vCPUs (AMD EPYC).", "rev-vdW-DF2 relaxation of a slab in our DFT code (150 atoms): 177 s on 16 vCPUs (AMD EPYC).", "a run of our DFT code that needed more memory, 2 runs (150 to 181 atoms): 260 to 365 s each on 16 vCPUs (AMD EPYC).", "rev-vdW-DF2 single point on a slab in our DFT code, with a search for lower electronic states, 2 runs (150 to 181 atoms): 928 to 962 s each on 32 vCPUs (AMD EPYC, Intel Xeon).", "r²SCAN+rVV10 single point on a slab in our DFT code, with a search for lower electronic states, 2 runs (150 to 181 atoms): 475 to 1,176 s each on 16 vCPUs (AMD EPYC).", "optB88-vdW single point on a slab in our DFT code, with a search for lower electronic states, 2 runs (150 to 181 atoms): 189 to 350 s each on 16 vCPUs (AMD EPYC).", "RPBE single point on a slab in our DFT code, with a search for lower electronic states, 2 runs (150 to 181 atoms): 123 to 291 s each on 16 vCPUs (AMD EPYC).", "rev-vdW-DF2 single point on a slab in our DFT code, with a search for lower electronic states (150 atoms): 111 s on 16 vCPUs (AMD EPYC).", "searches for saddles and their ends with a learned potential, and not DFT (181 atoms): 27 s on one shared H100.", "rev-vdW-DF2 force constants of an adsorbate by finite differences in our DFT code, 6 runs (181 atoms): 2,238 to 3,010 s each on 16 vCPUs (AMD EPYC, Intel Xeon)."]}